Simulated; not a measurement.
{"formula": "Rb3AlAs2", "space_group": "Ibam", "property": "electric field gradients and quadrupole couplings", "method": {"name": "r²SCAN+rVV10", "program": "dft", "known_error": "In our tests on 74 crystals, 83 quadrupole couplings of various elements lay typically 10% from the measured ones, and within 25% four times in five, though small ones can be far off."}, "notes": ["The gradients are for atoms at rest. Vzz is the tensor's principal value of largest size. A coupling is the size of eQVzz/h, for the isotope's tabulated quadrupole moment Q (Stone, IAEA, INDC(NDS)-0833, 2021). A site's number counts its element's sites in the structure's order."], "caution": "Some of these results are doubtful; see the notes after them.", "values": {"sites": {"Rb1": {"Vzz_1e21_V_per_m2": -10.7, "asymmetry": 0.1, "isotope": "87Rb", "quadrupole_coupling_size_MHz": 34.5, "highest_NQR_line_MHz": 17.3}, "Rb2": {"Vzz_1e21_V_per_m2": -6.54, "asymmetry": 0.79, "isotope": "87Rb", "quadrupole_coupling_size_MHz": 21.1, "highest_NQR_line_MHz": 11.6}, "Al": {"Vzz_1e21_V_per_m2": -0.23, "asymmetry": 0.85, "isotope": "27Al", "quadrupole_coupling_size_MHz": 0.803, "highest_NQR_line_MHz": 0.217}, "As": {"Vzz_1e21_V_per_m2": -9.94, "asymmetry": 0.08, "Vzz_axis": "at 87° to its shortest bond (to Al)", "isotope": "75As", "quadrupole_coupling_size_MHz": 74.8, "highest_NQR_line_MHz": 37.4}}}, "structure": {"cell": {"a": 8.088, "b": 14.829, "c": 6.715}, "sites": [["Rb", "4a", 0, 0, 0.25], ["Rb", "8j", 0.2128, 0.3211, 0], ["Al", "4b", 0.5, 0, 0.25], ["As", "8j", 0.1712, 0.5887, 0]], "relaxed_in": "r²SCAN+rVV10", "starting_structure": "a calculated one, made by putting other elements into a structure from the Materials Project or the Crystallography Open Database and relaxing it with the learned potential PET-OMat"}, "ground_state": {"method": "r²SCAN+rVV10", "program": "dft", "energy_above_hull_meV_per_atom": 10, "magnetic_order": "none"}, "notes_on_the_results": {"notes": ["Among the atoms of As, Vzz lies along 2 different directions.", "By Löwdin's projections, As's p orbital along the axis of Vzz holds 1.66 electrons, and the two across it 1.38 each on average. These counts move charge from anions to cations, so they compare only between sites with like neighbours, and to about 0.03 electron. In our tests such counts followed large changes of a gradient, but not always those of about 10%.", "Where the asymmetry is near 1, Vzz's sign and axis say little.", "The remaining notes are on the crystal's structure and ground state.", "At its size, the gap in r²SCAN+rVV10 is typically 20 to 40% too narrow, by our tests, and can be under half the real one."]}, "run_times": {"this_property": ["r²SCAN+rVV10 single point with electric field gradients (12 atoms, 120 k-points): 40 s on 4 vCPUs (Intel Xeon).", "r²SCAN+rVV10 single point (12 atoms, 120 k-points): 49 s on 4 vCPUs (Intel Xeon).", "Together these used 5.9 vCPU-minutes."]}}